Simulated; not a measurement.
{"formula": "ZrAl3", "space_group": "I4/mmm", "property": "relaxed structure and ground state", "method": {"name": "r²SCAN", "program": "ABINIT 10.8.3", "in_general": "The crystal is relaxed with density functional theory in ABINIT, a plane-wave PAW code, using r²SCAN, a meta-GGA functional, with spin. DFT starts from a learned potential's guess (PET-MAD or PET-OMat) where that lies near the starting structure, and from the starting structure too where the guess goes far. A few collinear magnetic orders are tried wherever a moment survives, and the relaxation keeps the starting symmetry unless such an order lowers it. All this is at 0 K, for perfectly ordered crystals, without zero-point energy, spin–orbit coupling, a Hubbard U or long-range dispersion forces. ABINIT's PAW files are the JTH set, which was made with PBE."}, "values": {"volume_Å3_per_atom": 17.25, "density_g_per_cm3": 4.14, "formation_energy_eV_per_atom": -0.531, "band_gap_eV": 0.0, "magnetic_order": "none"}, "structure": {"cell": {"a": 4.002, "c": 17.236}, "sites": [["Zr", "4e", 0, 0, 0.1187], ["Al", "4c", 0, 0.5, 0], ["Al", "4d", 0, 0.5, 0.25], ["Al", "4e", 0, 0, 0.3746]], "relaxed_in": "r²SCAN", "starting_structure": "a measured one from the Crystallography Open Database", "before_relaxation": {"space_group": "I4/mmm", "cell": {"a": 3.999, "c": 17.283}, "sites": [["Zr", "4e", 0, 0, 0.1189], ["Al", "4c", 0, 0.5, 0], ["Al", "4d", 0, 0.5, 0.25], ["Al", "4e", 0, 0, 0.375]]}}, "measured": ["Measured at an unlisted temperature: a = 3.999 Å and c = 17.283 Å (Ma et al., Acta Crystallographica B, 1992; COD 2100751). The relaxed volume is 0.1% smaller. In the measured cell, the relaxed fractional coordinates put every atom within 0.01 Å of its measured place."], "notes_on_the_results": {"notes": ["Relaxed ZrAl₃: space group I4/mmm, 8 atoms in the primitive cell, 17.25 Å³ per atom, 4.14 g/cm³", "Neighbours: Zr has 12 Al (4 at 2.83, 4 at 2.86 and 4 at 3.02 Å) [cuboctahedron]. Al1 has 8 Al (4 at 2.83 and 4 at 2.95 Å) and 4 Zr at 2.86 Å [cuboctahedron]. Al2 has 8 Al (4 at 2.83 and 4 at 2.94 Å) and 4 Zr at 3.02 Å [cuboctahedron]. Al3 has 4 Zr at 2.83 Å and 8 Al (4 at 2.94 and 4 at 2.95 Å) [cuboctahedron].", "Formation energy: −0.531 eV per atom, from ω-Zr (space group P6/mmm, lower in r²SCAN than its usual form) and fcc Al (space group Fm-3m).", "Magnetism: no moments survive from a start with parallel spins.", "Band gap (r²SCAN): none, so it is a metal. The density of states at the Fermi level, averaged over about 0.1 eV, is 0.23 per eV per atom."]}, "run_times": {"this_calculation": ["ABINIT, r²SCAN single point, 2 runs (8 atoms): 64 s (75 k-points, spin-polarised, light settings) and 2.6 min (400 k-points) on 16 vCPUs.", "The learned potential PET-OMat, finite-difference Hessian to precondition DFT's relaxation, 2 runs (8 atoms): 11 to 12 s each on 4 vCPUs (Intel Xeon).", "ABINIT, r²SCAN relaxation, 2 runs (8 atoms, 2 steps): 2.4 min (144 k-points) and 3.1 min (400 k-points) on 16 vCPUs.", "ABINIT, r²SCAN single point with band energies (8 atoms, 400 k-points, bands at 87 k-points): 3.4 min on 16 vCPUs (AMD EPYC).", "Together these used 3.4 vCPU-hours."]}}